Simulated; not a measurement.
{"formula": "Zn2SnO4", "space_group": "P4_122", "property": "a dopant's or impurity's charge states, levels and formation energy", "of": {"defect": "B on Zn's site", "site": ["Zn", "4a", 0, 0.225, 0]}, "series": ["Guests on Zn's site in Zn2SnO4 (P4_122)", "B on Zn's site in different crystals"], "results": {"r²SCAN": {"method": {"name": "r²SCAN supercell at one k-point, searched from several starting structures in PBEsol, corrected for its size, and set against HSE06's band edges, with the energies of the states that are stable or nearly so from a larger supercell of 280 atoms", "program": "VASP 6.6.1 for the supercells and the alignment of the band edges, and our DFT code for the host's permittivities, gap in HSE06 and competing phases, with our own scripts for the search, the relaxations and the size correction", "known_error": "As it's run here, 16 levels of single donors were 0.12 eV from measured ones on average, or 39% of their mean depth. It gave no value for 4 more, which may be the harder ones. The tests of the method as it's run here weren't blind: the calculation, and our rules for which values count, were refined after results on those cases had been seen, though nothing was fitted to them. With earlier builds and no larger supercell, a blind test missed our pass mark on 20 donors, whose depths were 0.15 eV from measured ones on average (75% of the mean depth). Formation energies were checked only for 8 interstitial 3d metals in Si, and were 0.43 eV (16%) from measured ones on average, and mostly too low.", "formation_energies": "They are VASP's, all lowered by 0.03 eV, which is our DFT code's difference from it on single points at a charge of +1, each with its own elements. That is because VASP's PAW files here are lighter."}, "values": {"host_band_gap_in_HSE06_eV": 3.27, "stable_charges": [1, 0], "further_charges_may_be_stable": true, "transition_levels": [{"charges": "+1/0", "rests_on": "a hydrogen-like model with r²SCAN's band mass", "above_valence_band_eV": 3.24, "below_conduction_band_eV": 0.03, "kind": "shallow donor"}], "formation_energy_with_fermi_level_at_valence_band_top_eV": {"+1": -1.25, "0": 1.99}, "formation_energy_with_fermi_level_in_mid_gap_eV": 0.38, "growth_for_these_energies": {"favours_the_defect": "most", "chemical_potentials_from_elements_at_0_K_eV": {"B": -2.44, "Zn": -0.48}, "in_equilibrium_with": ["the phases into which the crystal would decompose, in its place", "elemental Sn", "solid ZnO from the Materials Project", "solid SnO₂ from the Materials Project", "solid Zn₄B₆O₁₃ from the Materials Project"]}}, "bader_charges": {"method": "Bader's partition of r²SCAN's density in our DFT code, on VASP's structures and spins, in units of e. They are usually much smaller than formal charges.", "by_the_cell's_charge": {"+1": {"guest": 2.42, "atom_that_it_replaces": 1.35, "nearest_neighbours": [{"element": "O", "count": 3, "mean_charge": -1.5, "in_the_perfect_crystal": -1.3}]}}}, "second_code": {"method": "Our DFT code repeated the stable states in r²SCAN as single points on VASP's structures and spins, with its own PAW files and its own energies of the elements. It then searched each for a lower electronic state, with the spin free and the atoms held. The structures, the band edges, any change in a larger supercell and any hydrogen-like estimate are taken from the first calculation, so those aren't checked.", "formation_energy_from_the_elements_in_mid_gap": {"VASP_eV": -1.55, "dft_eV": -1.58, "difference_as_percent": -1.9}, "search_by_charge": {"+1": "It found no state more than 0.05 eV lower."}}}, "HSE06": {"method": {"name": "HSE06 supercell at one k-point, with the atoms relaxed from where r²SCAN left them after a search in PBEsol, and corrected for its size, with r²SCAN's changes of energy in a larger supercell of 280 atoms", "program": "Our DFT code, after the semilocal runs in VASP 6.6.1, with our own scripts for the search, the relaxations and the size correction", "known_error": "As it's run here, 19 levels of single donors were 0.10 eV from measured ones on average, or 32% of their mean depth. It gave no value for 1 more, which may be the harder ones. The tests of the method as it's run here weren't blind: the calculation, and our rules for which values count, were refined after results on those cases had been seen, though nothing was fitted to them. With an earlier build of VASP, no larger supercell and the atoms held, a blind test missed our pass mark on 20 donors, whose depths were 0.13 eV from measured ones on average (59% of the mean depth)."}, "values": {"host_band_gap_eV": 3.31, "stable_charges": [1, 0], "further_charges_may_be_stable": true, "transition_levels": [{"charges": "+1/0", "rests_on": "a hydrogen-like model with r²SCAN's band mass", "above_valence_band_eV": 3.28, "below_conduction_band_eV": 0.03, "kind": "shallow donor"}]}}, "DD-RSH-CAM": {"method": {"name": "DD-RSH-CAM supercell at one k-point, with the atoms relaxed from where r²SCAN left them after a search in PBEsol, and corrected for its size, with r²SCAN's changes of energy in a larger supercell of 280 atoms", "program": "Our DFT code, after the semilocal runs in VASP 6.6.1, with our own scripts for the search, the relaxations and the size correction", "known_error": "As it's run here, 20 levels of single donors were 0.15 eV from measured ones on average, or 50% of their mean depth, and mostly too deep. The tests of the method as it's run here weren't blind: the calculation, and our rules for which values count, were refined after results on those cases had been seen, though nothing was fitted to them. With an earlier build of VASP, no larger supercell and the atoms held, a blind test missed our pass mark on 17 donors, whose depths were 0.19 eV from measured ones on average (79% of the mean depth)."}, "values": {"host_band_gap_eV": 4.78, "stable_charges": [1, 0], "further_charges_may_be_stable": true, "transition_levels": [{"charges": "+1/0", "rests_on": "a hydrogen-like model with r²SCAN's band mass", "above_valence_band_eV": 4.75, "below_conduction_band_eV": 0.03, "kind": "shallow donor"}]}}}, "agreement": "The functionals r²SCAN, HSE06 and DD-RSH-CAM agree that this defect can turn positive (a donor level), and that it is stable at a charge of +1 and 0. A level counts here however deep it is, and needn't dope the crystal. Further charges may be stable in each. The one level that can be compared is (+1/0): r²SCAN, HSE06 and DD-RSH-CAM make it shallow by the same hydrogen-like model, and differ by under 1% of the gap. These results aren't independent: the hybrids start from r²SCAN's structures and spins, or from each other's, and try no other charge, and r²SCAN takes HSE06's band edges.", "formation_energy_from_the_elements_in_mid_gap": {"about": "The guest comes from its element at 0 K, and any atom that it replaces returns to its own, so no compound limits their chemical potentials. The Fermi level is in the middle of HSE06's gap, and each method has its own lowest charge there. The elements have r²SCAN's structures and magnetic orders in each method, but for weak moments and moves worth under 0.05 eV, and any change that r²SCAN found in a larger supercell is added in each. Unless it's noted otherwise, the r²SCAN and rev-vdW-DF2 values are VASP's, shifted by our DFT code's difference from it on single points in r²SCAN. The HSE06 value comes from the same code and supercells as its levels, with no dispersion forces. The rev-vdW-DF2 value comes from single points in VASP on r²SCAN's structures and spins, at each charge within 0.5 eV of the lowest in r²SCAN. HSE06's and rev-vdW-DF2's formation energies haven't been checked against measurements.", "r²SCAN": {"program": "VASP, shifted towards our DFT code", "charge": 1, "energy_eV": -1.58}, "HSE06": {"program": "our DFT code", "charge": 1, "energy_eV": -1.73, "by_charge_with_fermi_level_at_valence_band_top_eV": {"+1": -3.38}}, "rev-vdW-DF2": {"program": "VASP, shifted towards our DFT code", "charge": 1, "energy_eV": -1.73}, "agreement": {"on_the_sign": "they agree", "spread_eV": 0.15, "spread_as_percent_of_the_mean_size": 9}}, "explaining_quantities": {"about": "These are for the first supercell, and the charges that came out stable, except those whose energy is only an estimate. Each functional relaxes from the last one's structure, and stops once it's predicted to gain under 8 meV more (16 in r²SCAN, after its first step), so distances may be a few hundredths of an Å off its own minimum, or still the last one's. One k-point can split bonds that should be equal, by as much as 6% for a soft centre in a narrow gap, and so a splitting of that size doesn't show a real distortion. A guest's move off its site may be false too. Orbitals are Kohn–Sham ones at the supercell's one k-point, which misses the band edges, and count from that functional's own valence-band top with no correction for the cell's charge, so they aren't transition levels. The nearest atoms needn't all be bonded.", "host_band_edges_on_r²SCAN's_structure_with_the_mean_potentials_aligned": {"r²SCAN": {"valence_band_top_eV": 0.0, "conduction_band_bottom_eV": 2.01}, "HSE06": {"valence_band_top_eV": -0.96, "conduction_band_bottom_eV": 2.31}}, "host_static_permittivity_in_r²SCAN_principal_values": [10.9, 10.9, 10.9], "r²SCAN": {"moments_and_shares": "within VASP's atomic spheres", "nearest_atoms_of_the_replaced_atom_Å": {"O": [2.05, 2.05, 2.11, 2.11, 2.22, 2.22]}, "by_charge": {"+1": {"nearest_atoms_Å": {"O": [1.39, 1.42, 1.43, 2.73], "Zn": [2.47, 2.83]}, "guest_off_its_site_Å": 0.96, "largest_move_of_a_host_atom_Å": 0.39, "the_cell's_moment_μB": 0, "highest_filled_orbital": {"eV": -0.03, "percent_on_the_guest": 0}, "lowest_empty_orbital": {"eV": 2.64, "percent_on_the_guest": 0}}}}, "HSE06": {"moments_and_shares": "Hirshfeld's and Voronoi's, in our DFT code", "nearest_atoms_of_the_replaced_atom_Å": {"O": [2.05, 2.05, 2.11, 2.11, 2.22, 2.22]}, "by_charge": {"+1": {"nearest_atoms_Å": {"O": [1.39, 1.41, 1.42, 2.74], "Zn": [2.46, 2.83]}, "guest_off_its_site_Å": 0.97, "largest_move_of_a_host_atom_Å": 0.41, "the_cell's_moment_μB": 0, "highest_filled_orbital": {"eV": -0.02, "percent_on_the_guest": 0}, "lowest_empty_orbital": {"eV": 3.95, "percent_on_the_guest": 0}}}}, "DD-RSH-CAM": {"moments_and_shares": "Hirshfeld's and Voronoi's, in our DFT code", "nearest_atoms_of_the_replaced_atom_Å": {"O": [2.05, 2.05, 2.12, 2.12, 2.22, 2.22]}, "by_charge": {"+1": {"nearest_atoms_Å": {"O": [1.38, 1.4, 1.41, 2.76], "Zn": [2.45, 2.83]}, "guest_off_its_site_Å": 0.98, "largest_move_of_a_host_atom_Å": 0.44, "the_cell's_moment_μB": 0, "highest_filled_orbital": {"eV": 0.02, "percent_on_the_guest": 0}, "lowest_empty_orbital": {"eV": 5.44, "percent_on_the_guest": 0}}}}}, "structure": {"host": {"relaxed_in": "r²SCAN", "relaxed_by": "our DFT code", "cell": {"a": 6.133, "c": 8.615}, "sites": [["Zn", "4a", 0, 0.225, 0], ["Zn", "4c", 0.2538, 0.2538, 0.375], ["Sn", "4b", 0.5, 0.2339, 0], ["O", "8d", 0.0103, 0.2554, 0.7561], ["O", "8d", 0.2574, 0.4776, 0.9901]], "starting_structure": "a calculated one from the Alexandria database"}, "defect_in_r²SCAN": {"supercell_vectors_Å": [[6.133, 6.133, -8.615], [6.133, -6.133, -8.615], [-6.133, 6.133, -8.615]], "the_16_nearest_atoms_from_the_guest_by_charge_Å": {"+1": [["O", 1.22, -0.49, -0.45], ["O", -1.24, -0.46, -0.52], ["O", -0.05, 0.77, 1.21], ["Zn", -1.63, -0.67, 1.73], ["O", -0.17, -2.18, 1.63], ["Zn", 1.48, -2.34, 0.57], ["O", 1.58, 2.35, -0.69], ["O", -1.68, 2.39, -0.56], ["O", -0.01, 0.91, -2.84], ["Sn", 2.96, 0.85, -0.6], ["Sn", -1.44, 2.44, 1.44], ["Sn", -3.01, 0.86, -0.67], ["Zn", 1.25, -0.58, -2.9], ["Zn", -1.54, -2.24, -1.73], ["Zn", 1.6, 0.9, 2.65], ["O", -2.9, 0.9, 1.42]]}}}, "notes": {"on all the methods": ["Charges from +1 to −1 were calculated, in a supercell of 112 atoms whose images lie 12.2 Å apart. There, at one mean-value k-point, away from Γ, VASP relaxed 35 defect structures with PBEsol, and then, with r²SCAN, the best at each charge that the defect held. A relaxation stops, often at its first step in the second functional, once it is predicted to gain under 4 meV more in the first or 8 meV in the second (16 after its first step), and that gain is counted. One that runs out of steps may have up to 50 meV left. The size correction (after Kumagai and Oba) uses a static permittivity of 10.9. Of the structures in PBEsol, 12 began from random distortions on the reported site, at a charge of +1. Where PBEsol left other forms near the best there, the lowest few were relaxed in r²SCAN too. That stage found no clearly lower state that is counted. Each of two sites of Zn had its own search through the charges. The numbers here are for the site Zn1, on which the defect costs least in r²SCAN, to within 0.05 eV, at a charge of +1.", "At a charge of −1 the extra electrons spread widely from each of the search's usual starting structures that settled in PBEsol, whose conduction band lies too low. So four distorted starting structures were relaxed again at a k-point where that band lies 0.86 eV higher. None gave a settled structure with those electrons localised in the gap. A DX centre isn't ruled out.", "The levels on the other site are only for information, and are from r²SCAN's energies in the first supercell, counted from HSE06's valence-band top. On Zn2 it costs 0.90 eV more in mid-gap, and has (+1/0) shallow, about 0.028 eV from the conduction-band bottom by a hydrogen-like model.", "Only the nearest neighbours are listed, so longer bonds may be left out.", "An element's sites are numbered in the order in which the structure lists them.", "Every value leaves out spin–orbit coupling, which in r²SCAN hardly changes the host's gap.", "The host was relaxed with its symmetry kept. On a coarser k-mesh that both codes took, VASP's gap with the supercell's PAW files differs from our DFT code's in HSE06 by −0.052 eV (−1.6%), and in DD-RSH-CAM by −0.070 eV (−1.5%). The conduction-band bottom is set by our DFT code's gap, so depths below it from VASP's cells would change by as much against VASP's own.", "DD-RSH-CAM's share of exact exchange comes from the electronic permittivity in r²SCAN, and wasn't made self-consistent. Fitted to the screening in the random-phase approximation on r²SCAN's bands, its inverse range is 1.46 Å⁻¹.", "The search can still miss a lower structure. In 91 settled defects of a random sample, twelve further random starting structures at each charge that they held lowered the least energy at some Fermi level by over 0.1 eV in 11, in r²SCAN's first supercell. The median of those falls was 0.4 eV (17% of the gap), and the largest 1.9 eV. Counting unstable charges too, 27 of 424 states fell by over 0.1 eV. This record's values include no such further random structures.", "To scale any error here, 0.1 eV is 3.1% of this crystal's gap in HSE06. The tests and other runs of ours that the methods' notes cite mostly used earlier builds of the programs."], "on r²SCAN": ["Aligned by the mean electrostatic potential, HSE06's valence-band top lies 0.96 eV below r²SCAN's, and its conduction-band bottom 0.30 eV above r²SCAN's, whose gap is 2.01 eV with the supercell's settings. Unless it is said below, a deep level stays put while those edges move, so its depth changes by that edge's shift.", "With r²SCAN, VASP also relaxed the states that are stable or nearly so in a larger supercell, of 280 atoms whose images lie 16.2 Å apart, and corrected them likewise. That changed their energies by −0.01 eV at +1. The results include those changes, while the structures are the first cell's. Any other charge takes the change of the nearest one that was repeated. Counting from the valence-band top, the first cell alone gave (+1/0) shallow, about 0.028 eV from the conduction-band bottom by a hydrogen-like model.", "The level (+1/0) is shallow: no deeper state of its electron was found by a search that began in PBEsol, and a hydrogen-like model with a calculated band mass of 0.25 free-electron masses binds it by roughly 0.028 eV.", "At a charge of +1, it has 3 O at 1.39 to 1.43 Å, where Zn had 6 O at 2.05 to 2.21 Å (of which 3 O are now 2.92 to 2.98 Å away), and lies 1.0 Å off the site.", "These energies put the crystal 7 meV per atom above its competing phases of other formulas, which is within the functional's error, so it is taken as level with them, which narrows the chemical potentials' range or fixes them.", "O₂ is taken as no richer than at 1000 K and 1 bar, and all else is at 0 K. With the Fermi level less than 1.25 eV above the valence-band top its energy is below zero, so it would form until it had pushed the Fermi level back.", "HSE06 often makes so wide a gap too narrow, by a few tenths of an eV or, in the widest, by over 2 eV, so levels may lie further from one edge or both than is given, and one just inside the true gap may be missed. The edges' error also passes into the formation energies of charged states, and of those with a shallow or localised carrier.", "The chemical potentials rest on energies at 0 K in r²SCAN, by our DFT code, of the elements, the host and any competing phases, each relaxed within its symmetry and searched for lower magnetic states in small cells. Those phases were picked from lists of known and predicted crystals by earlier calculations and learned potentials' estimates, so one may have been missed. Unmeasured cells that seem to be only the host with a little of the guest weren't counted."], "on HSE06": ["Our DFT code then relaxed the perfect cell and two of the defect's structures in HSE06, on the same lattice. The perfect cell's atoms moved by up to 0.02 Å, which gained 0.13 eV, and the defect's structures were given the same moves beforehand. The valence-band top and the gap of 3.31 eV are HSE06's by our DFT code for the crystal's own cell, whose atoms were relaxed likewise, but on a k-mesh and with its symmetry kept. That widened the gap by 0.04 eV.", "At each structure's end our DFT code searched for a lower electronic state, with the net spin free. The atoms were held in that search, so it can miss a state that is lower only once they have moved. For the states that count it found none more than 0.03 eV lower.", "With r²SCAN, VASP also relaxed the states that are stable or nearly so in a larger supercell, of 280 atoms whose images lie 16.2 Å apart, and corrected them likewise. That changed their energies by −0.01 eV at +1. HSE06 wasn't run in that cell, and its energies at those charges are given the same changes. Any other charge takes the change of the nearest one that was repeated.", "As the Fermi level rises through the gap, the defect's charge goes from +1 to 0. (+1/0) is shallow: no deeper state of its electron was found, and a hydrogen-like model with a calculated band mass of 0.25 free-electron masses binds it by roughly 0.028 eV. No negative state was found to be stable in the gap.", "Counting from the valence-band top, the study from r²SCAN's energies, in HSE06's gap of 3.27 eV on r²SCAN's structure, has (+1/0) shallow, about 0.028 eV from the conduction-band bottom by a hydrogen-like model.", "At a charge of +1, it has 3 O at 1.39 to 1.42 Å, where Zn had 6 O at 2.05 to 2.21 Å (of which 3 O are now 2.94 to 3.02 Å away), and lies 1.0 Å off the site.", "In HSE06 some of the charge is in a band at a charge of 0, so that state is left out.", "The defect's own relaxation in HSE06 gained 0.04 eV at +1.", "These further numbers aren't settled. A state at a charge of 0 isn't counted, since some of the charge is in a band. If it is counted, then by HSE06's own states, at +1 and 0, (+1/0) lies 0.42 eV inside the conduction band. The energy of so spread an electron depends on the cell. At its one k-point, the perfect crystal's lowest empty level lies 0.71 eV above the conduction-band bottom, and the electron gains up to 0.10 eV by exchange with itself.", "A shallow level's depth isn't the hybrid's own, since the model takes the mass and permittivity that the study in r²SCAN used. HSE06 often makes so wide a gap too narrow, by a few tenths of an eV or, in the widest, by over 2 eV, so levels may lie further from one edge or both than is given, and one just inside the true gap may be missed."], "on DD-RSH-CAM": ["Our DFT code then relaxed the perfect cell and two of the defect's structures in DD-RSH-CAM, on the same lattice. The perfect cell's atoms moved by up to 0.04 Å, which gained 0.55 eV, and the defect's structures were given the same moves beforehand. The valence-band top and the gap of 4.78 eV are DD-RSH-CAM's by our DFT code for the crystal's own cell, whose atoms were relaxed likewise, but on a k-mesh and with its symmetry kept. That widened the gap by 0.08 eV. DD-RSH-CAM's share of exact exchange falls from 100% at short range to 24% at long range, which is the inverse of the crystal's electronic permittivity, and is half way between at 0.3 Å.", "At each structure's end our DFT code searched for a lower electronic state, with the net spin free. The atoms were held in that search, so it can miss a state that is lower only once they have moved. For the states that count it found none more than 0.03 eV lower.", "With r²SCAN, VASP also relaxed the states that are stable or nearly so in a larger supercell, of 280 atoms whose images lie 16.2 Å apart, and corrected them likewise. That changed their energies by −0.01 eV at +1. DD-RSH-CAM wasn't run in that cell, and its energies at those charges are given the same changes. Any other charge takes the change of the nearest one that was repeated.", "As the Fermi level rises through the gap, the defect's charge goes from +1 to 0. (+1/0) is shallow: no deeper state of its electron was found, and a hydrogen-like model with a calculated band mass of 0.25 free-electron masses binds it by roughly 0.028 eV. No negative state was found to be stable in the gap.", "Counting from the valence-band top, the study from r²SCAN's energies, in HSE06's gap of 3.3 eV, has (+1/0) shallow, about 0.028 eV from the conduction-band bottom by a hydrogen-like model.", "At a charge of +1, it has 3 O at 1.38 to 1.41 Å, where Zn had 6 O at 2.05 to 2.21 Å (of which 3 O are now 2.96 to 3.07 Å away), and lies 1.0 Å off the site.", "In DD-RSH-CAM some of the charge is in a band at a charge of 0, so that state is left out.", "The defect's own relaxation in DD-RSH-CAM gained 0.09 eV at +1.", "These further numbers aren't settled. A state at a charge of 0 isn't counted, since some of the charge is in a band. If it is counted, then by DD-RSH-CAM's own states, at +1 and 0, (+1/0) lies 0.13 eV inside the conduction band. The energy of so spread an electron depends on the cell. At its one k-point, the perfect crystal's lowest empty level lies 0.74 eV above the conduction-band bottom, and the electron gains up to 0.40 eV by exchange with itself.", "A shallow level's depth isn't the hybrid's own, since the model takes the mass and permittivity that the study in r²SCAN used. In our tests on oxides of Zn, Cd or main-group metals, DD-RSH-CAM's gap was usually wider than the measured one, in nine of them by 0.7 eV on average. So this gap may be too wide, and levels may lie nearer one edge or both than is given."]}, "run_times": ["HSE06 single point, with a search for lower states, in our DFT code (112 atoms): 980 s on 16 vCPUs (Intel Xeon).", "HSE06 relaxation, with a search for lower states, in our DFT code, 3 runs (112 atoms): 387 to 2,370 s each on 16 vCPUs (AMD EPYC, Intel Xeon).", "HSE06 band edges of the host in our DFT code (28 atoms): 30 s on 16 vCPUs (AMD EPYC).", "HSE06 relaxation of the host's own cell in our DFT code (28 atoms): 87 s on 8 vCPUs (AMD EPYC).", "HSE06 band edges of the host in our DFT code (28 atoms): 61 s on 8 vCPUs (AMD EPYC).", "DD-RSH-CAM single point, with a search for lower states, in our DFT code (112 atoms): 1,457 s on 16 vCPUs (Intel Xeon).", "DD-RSH-CAM relaxation, with a search for lower states, in our DFT code, 3 runs (112 atoms): 927 to 1,810 s each on 16 vCPUs (AMD EPYC).", "DD-RSH-CAM band edges of the host in our DFT code (28 atoms): 41 s on 16 vCPUs (AMD EPYC).", "DD-RSH-CAM relaxation of the host's own cell in our DFT code (28 atoms): 169 s on 8 vCPUs (Intel Xeon).", "DD-RSH-CAM band edges of the host in our DFT code (28 atoms): 123 s on 8 vCPUs (AMD EPYC).", "HSE06 single point of a reference in our DFT code, 2 runs (2 to 12 atoms): 20 to 28 s each on 8 vCPUs (AMD EPYC).", "r²SCAN single point, with a search for lower states, in our DFT code, 2 runs (112 atoms): 134 to 135 s each on 16 vCPUs (Intel Xeon).", "r²SCAN single point of a reference in our DFT code, 2 runs (2 to 12 atoms): 4 to 6 s each on 8 vCPUs (AMD EPYC)."]}